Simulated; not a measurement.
{"formula": "Ni2GaSbO6", "space_group": "R3", "property": "piezoelectric response", "method": {"name": "r²SCAN+U (U = 2.4 eV on Ni), from the Berry phases and stresses of strained cells, the Born charges and the vibrations at Γ, at 0 K, with those charges from Berry phases, and with the electronic permittivity in HSE06, in its magnetic order", "program": "dft", "known_error": "In our tests of r²SCAN on three crystals like wurtzite, d₃₃ was 2 to 20% from the measured one, and a soft crystal's coefficients, or those whose electrons' and atoms' parts largely cancel, can be much further off; none of those tests was on a magnet."}, "notes": ["Perturbation theory here doesn't take r²SCAN with spin, so the electronic permittivity, on which k² and g rest in part, is HSE06's. In our tests HSE06's electronic permittivity was 5% below the measured one in MnO, and 7 to 25% below PBEsol+U's in four oxides.", "The coefficients are the independent ones of one domain, in Voigt's notation, with x along a and y in the plane of a and b. e is for a held strain, and d for a free crystal. Both change sign in the inverted crystal.", "The values leave out spin–orbit coupling.", "The remaining notes are on the crystal's structure and ground state.", "In our tests on oxides of divalent Mn or Ni, the gap in r²SCAN with a U was mostly too narrow, by up to 1.8 eV.", "r²SCAN+U can choose the wrong magnetic order, or give one to a crystal that really has none."], "caution": "Some of these results are doubtful; see the notes after them.", "structure": {"cell": {"a": 5.109, "c": 13.673}, "sites": [["Ni", "3a", 0, 0, 0], ["Ni", "3a", 0, 0, 0.4968], ["Ga", "3a", 0, 0, 0.2068], ["Sb", "3a", 0, 0, 0.7008], ["O", "9b", 0.0399, 0.6829, 0.2695], ["O", "9b", 0.0403, 0.3559, 0.7695]], "relaxed_in": "r²SCAN+U (U = 2.4 eV on Ni)", "starting_structure": "a calculated one from the Alexandria database"}, "values": {"largest_longitudinal_e_C_per_m2": 0.73, "largest_longitudinal_d_pC_per_N": 3.7, "largest_shear_d_pC_per_N": 7.1, "size_of_hydrostatic_d_pC_per_N": 1.4, "largest_longitudinal_g_mV_m_per_N": 37.9, "largest_thickness_coupling_k2_percent": 1.7, "largest_shear_thickness_coupling_k2_percent": 4.1, "largest_clamped_film_e31f_C_per_m2": 0.62, "largest_harvesting_figure_GPa": 3.9, "e_C_per_m2": {"e11": -0.08, "e14": 0.05, "e15": 0.55, "e22": 0.24, "e31": 0.35, "e33": 0.15}, "d_pC_per_N": {"d11": -0.8, "d14": 0.4, "d15": 6.3, "d22": 1.5, "d31": 0.8, "d33": -0.1}, "elastic_constants_GPa": {"C11": 346, "C12": 152, "C13": 132, "C33": 308, "C44": 94.2, "C14": 8.1, "C15": 11.3}}, "ground_state": {"method": "r²SCAN+U", "program": "dft", "energy_above_hull_meV_per_atom": 34, "magnetic_order": "ferrimagnetic"}, "notes_on_the_results": {"notes": ["The longitudinal e is largest in size along (x, y, z) = (0.09, 0.84, 0.53), at +0.73 C/m². Of that, −0.01 comes from the electrons with the atoms held, and +0.74 from the atoms' shifts.", "A plate's most nearly longitudinal thickness vibration has a coupling k² of up to 1.7%, with the plate's normal along (x, y, z) = (0.12, 0.84, 0.54). Along it, the static permittivity with the cell held is 10.9, and the stiffness against stretching is 317 GPa. A shear thickness vibration's k² is up to 4.1%, with the normal along (x, y, z) = (0.61, 0.79, 0.00). Its motion is along (x, y, z) = (−0.54, 0.45, 0.71), with an e of 0.57 C/m² in size and a stiffness at zero field of 83.5 GPa. The static permittivity along that normal is 10.2.", "In a film that its substrate holds in the plane, the transverse coefficient e₃₁,f, which is the charge on its faces for a stretch in the plane, is up to 0.62 C/m² in size, with the film's normal along (x, y, z) = (−0.17, 0.85, 0.49). With that normal, e₃₁,f is −0.62 C/m² for a stretch along (x, y, z) = (0.45, −0.38, 0.81), against −0.22 for one across that. Of the −0.62, −0.02 comes from the electrons with the atoms held, and −0.60 from the atoms' shifts. The harvesting figure e₃₁,f²/ε is up to 3.9 GPa, with the normal along (x, y, z) = (−0.16, 0.86, 0.48), where the film's relative permittivity is 11.0.", "In size, the largest longitudinal d is 3.7 pC/N, along (x, y, z) = (0.14, 0.87, 0.48). The largest voltage coefficient g of a plate with electrodes on its faces, which is d over the free crystal's permittivity, both along its normal, is 37.9 mV m/N, along (x, y, z) = (0.15, 0.88, 0.45). The largest shear coefficient of any cut is 7.1 pC/N in size, with the field along (x, y, z) = (0.63, 0.77, 0.00), and the shear in a plane that contains the field. The hydrostatic coefficient, which is the polarisation that an equal pressure on all sides gives, is 1.4 pC/N in size. For a field along the polar axis, in whichever sense gives the larger result, the least of the three principal strain coefficients is −0.1 pC/N. That is no further from zero than its error of 0.8 pC/N, so its sign isn't settled.", "For comparison, the crystal was relaxed again and calculated wholly in PBEsol, with a U of 6.2 eV on Ni. Its volume there is 0.5% larger. Its gap on the k-mesh is then 1.82 eV. That gives a largest longitudinal e of 0.70 C/m² and d of 3.9 pC/N. That relaxation, and any run in PBEsol with phonons or Berry phases, count in this record's times, but not in its values.", "The remaining notes are on the crystal's structure and ground state.", "Its opposed Ni moments are equal, as in an antiferromagnet, and it counts as ferrimagnetic only because no symmetry relates their sites."]}, "run_times": {"this_property": ["r²SCAN+U finite-difference Γ-point phonons with their ground state (10 atoms, 162 k-points, spin-polarised): 97 s on 16 vCPUs (AMD EPYC).", "r²SCAN+U single point with Berry-phase polarisation, 6 runs (10 atoms, spin-polarised): from 15 s (6×6×6 k-mesh) to 47 s (5×5×5 k-mesh) on 4 vCPUs, summing to 3.0 min.", "r²SCAN+U single point with Berry-phase polarisation, 20 runs (10 atoms, 6×6×6 k-mesh, spin-polarised): 10 to 24 s each on 16 vCPUs, summing to 4.8 min.", "HSE06 single point (10 atoms, 50 k-points, spin-polarised): 24 s on 16 vCPUs (AMD EPYC).", "HSE06 DFPT permittivity and Born charges with their ground state (10 atoms, 50 k-points, further k-points of its own for the field's response, spin-polarised): 1.8 min on 16 vCPUs (AMD EPYC).", "PBEsol+U single point, 2 runs (10 atoms, spin-polarised): 9 s (98 k-points) and 25 s (432 k-points) on 4 vCPUs (AMD EPYC).", "PBEsol+U relaxation (10 atoms, 98 k-points, spin-polarised, 6 steps): 14 s on 4 vCPUs (AMD EPYC).", "PBEsol+U single point with band energies (10 atoms, 432 k-points, bands at 92 k-points, spin-polarised): 10 s on 16 vCPUs (AMD EPYC).", "PBEsol+U single point with band energies, 2 runs (10 atoms, 432 k-points, spin-polarised): 22 s (bands at 7 k-points) and 25 s (bands at 25 k-points) on 4 vCPUs (AMD EPYC).", "PBEsol+U DFPT Γ-point phonons, permittivity and Born charges with their ground state (10 atoms, 162 k-points, further k-points of its own for the field's response, spin-polarised): 48 s on 16 vCPUs (AMD EPYC).", "PBEsol+U single point with Berry-phase polarisation (10 atoms, 7×7×7 k-mesh, spin-polarised): 21 s on 4 vCPUs (Intel Xeon).", "PBEsol+U single point with Berry-phase polarisation, 4 runs (10 atoms, 7×7×7 k-mesh, spin-polarised): 15 to 21 s each on 16 vCPUs, summing to 71 s.", "Together these used 3.2 vCPU-hours."]}}